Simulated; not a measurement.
{"formula": "Cu3GeSe2S2", "space_group": "Fmm2", "property": "Bader charges", "method": {"name": "r²SCAN, with Bader's analysis of the density", "program": "our DFT code", "known_error": "In our tests on over 100 crystals, our DFT code's and VASP's mean charges of an element differed by 0.01 e in the median, and by about 0.3 e at most, in perchlorates, where our DFT code's match a calculation with all the electrons."}, "notes": ["A Bader charge is not an oxidation state: in a salt it's usually smaller, and in an alloy it also counts how the atoms share the space.", "Our own script averages the atoms' charges, and gives any maximum of the density on a bond between two like atoms of a non-metal or metalloid to those atoms.", "Electrons between the atoms, as in an electride, count as an atom's unless the density has a maximum there."], "values": {"mean_charges_e": {"Cu": 0.53, "Ge": 1.13, "Se": -0.57, "S": -0.79}, "mean_basin_volumes_Å3": {"Cu": 13.9, "Ge": 14.9, "Se": 26.3, "S": 23.2}}, "structure": {"cell": {"a": 7.489, "b": 7.654, "c": 10.858}, "sites": [["Cu", "4a", 0, 0, 0], ["Cu", "8b", 0.25, 0.25, 0.2266], ["Ge", "4a", 0, 0, 0.4913], ["Se", "8c", 0, 0.2459, 0.8628], ["S", "8d", 0.2458, 0, 0.6147]], "relaxed_in": "r²SCAN", "starting_structure": "a calculated one from the Open Quantum Materials Database"}, "ground_state": {"method": "r²SCAN", "program": "our DFT code", "energy_above_hull_meV_per_atom": 5, "magnetic_order": "none"}, "run_times": {"this_property": ["Our DFT code, r²SCAN single point with Bader charges (8 atoms, 600 k-points): 43 s on 4 vCPUs (AMD EPYC)."]}}